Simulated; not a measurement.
{"formula": "Ca2FeSbO6", "space_group": "P2_1/c", "property": "refractive index and optical absorption", "method": {"name": "r²SCAN+U by independent particles, moved to HSE06's gap, without excitons, local fields, phonons or spin–orbit coupling", "program": "dft", "known_error": "We have no test on magnets, and in our tests on 54 other crystals with direct gaps over 1.2 eV, it missed the refractive index measured below the gap by 3% on average."}, "notes": ["In a magnet one shift for all transitions is crude, and those within an ion's own shell, which colour many such crystals, are missing. If p, d or f levels of Sb form a band edge, spin–orbit coupling mixes them, which can brighten a weak or forbidden transition, though not one that parity forbids, and can shrink the spread between polarisations.", "The onsets share the error of HSE06's gap. In our tests on 44 magnetic insulators of 3d metals, HSE06 missed the measured gap, mostly an edge of absorption, by 0.7 eV on average, and was usually too wide.", "The remaining notes are on the crystal's structure and ground state.", "In our tests on oxides, the gap in r²SCAN with a U missed measured ones by 0.5 eV on average, and was about as often too wide as too narrow.", "r²SCAN+U can choose the wrong magnetic order, or give one to a crystal that really has none."], "structure": {"cell": {"a": 5.429, "b": 5.559, "c": 9.442, "beta": 124.93}, "sites": [["Ca", "4e", 0.2373, 0.0496, 0.7494], ["Fe", "2a", 0, 0, 0], ["Sb", "2d", 0.5, 0, 0.5], ["O", "4e", 0.1593, 0.2024, 0.4534], ["O", "4e", 0.2522, 0.7082, 0.4518], ["O", "4e", 0.3433, 0.0284, 0.2525]], "relaxed_in": "r²SCAN+U (U = 2.5 eV on Fe)", "starting_structure": "a calculated one from the Materials Project"}, "values": {"refractive_index_at_long_wavelengths": 2.01, "electronic_permittivity": 4.05, "refractive_index_at_589_nm": 2.07, "refractive_index_at_589_nm_by_polarisation": {"perpendicular to the ab plane": 2.06, "at 32° from a": 2.07, "at 32° from b": 2.09}, "birefringence_at_long_wavelengths": 0.017, "birefringence_at_589_nm": 0.021, "abbe_number": 22, "onset_of_direct_absorption_at_1_per_μm_eV": 3.86, "onset_above_band_gap_eV": 0.36, "onset_of_direct_absorption_at_10_per_μm_eV": 4.07, "direct_absorption_at_589_nm_per_μm": 0, "efficiency_of_an_ideal_solar_cell_0.5_μm_thick_by_direct_absorption_percent": 0.2}, "ground_state": {"method": "r²SCAN+U", "program": "dft", "energy_above_hull_meV_per_atom": 0, "magnetic_order": "antiferromagnetic"}, "notes_on_the_results": {"notes": ["Every transition is moved up by 0.96 eV, which makes the least direct gap 3.51 eV, as in HSE06. That is also its band gap.", "The transition across r²SCAN+U's least direct gap is forbidden or nearly so: its Kane energy 2|p|²/m is under 0.01 eV. The first transition at that point whose mean Kane energy is 1 eV or more lies 2.38 eV higher.", "Direct absorption that is under 1 per μm, but can still matter in a thick piece, begins at the least direct gap of 3.51 eV.", "Some polarisation reaches 1 per μm at 3.83 eV, and at 3.95 eV all of them do, a spread of 0.12 eV. The first polarisation lies at 38° from b and the last at 38° from a, 89° apart.", "Up to 11 eV, the mean ε₂, smoothed, has peaks of 3.4 at 4.6 eV, 3.3 at 5.5 eV, 2.6 at 7.0 eV and 4.8 at 9.8 eV."]}, "run_times": {"this_property": ["HSE06 single point (40 atoms, 16 k-points, spin-polarised): 48 s on 32 vCPUs (AMD EPYC).", "r²SCAN+U single point with independent-particle optics, 2 runs (40 atoms, 96 k-points, spin-polarised): 84 s (1 k-point for the optics, 119 empty bands) and 93 min (167 empty bands) on 16 vCPUs (AMD EPYC).", "Together these used 26 vCPU-hours."]}}